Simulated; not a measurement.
{"formula": "Na4(AsO4)(OH)", "space_group": "Pnma", "property": "phonon spectrum", "method": {"name": "harmonic phonons by finite displacements in r²SCAN", "program": "The DFT code for the forces and phonopy 4.13 for the interpolation, with our own scripts for the force constants and sums", "known_error": "In our tests of r²SCAN on insulators without moments, the highest optical frequency at Γ, without any longitudinal shift, was typically 1.3% from the measured one (91 crystals) and the entropy at 298 K 1.2% (62), with nine in ten within about 6 and 4%, but one soft polar mode was 30% too low."}, "notes": ["The force constants are from frozen waves at 8 distinct wavevectors, on a superlattice that is at least 14 Å across.", "The LO–TO splitting is from Born charges and ε∞ found by perturbation theory with r²SCAN.", "The sums over the modes are given whether or not the crystal survives to each temperature, and leave out anharmonicity and thermal expansion.", "An instability between the calculated wavevectors could be missed, as could a weak one to a uniform strain.", "The Debye temperature is that of a Debye spectrum with the same mean frequency, and can lie far from the usual one, which rests on the sound waves.", "The dispersion's lines are in the reciprocal axes of the conventional cell, and run from Γ up to the wave that doubles the primitive cell. A point with * is interpolated, which is least sure for the lowest branches, and can make a real mode imaginary. At ζ = 0 the longitudinal modes have their shift for that direction. Only the lowest and the highest modes are listed, and … stands for the rest.", "Wavevectors q are in the reciprocal axes of the conventional cell.", "The remaining notes are on the crystal's structure and ground state.", "The gap in r²SCAN is typically 20 to 30% too narrow, by our tests."], "structure": {"cell": {"a": 8.899, "b": 7.38, "c": 8.23}, "sites": [["Na", "4a", 0, 0, 0], ["Na", "4c", 0.1285, 0.25, 0.2609], ["Na", "8d", 0.1281, 0.5147, 0.6526], ["H", "4c", 0.3353, 0.25, 0.4518], ["As", "4c", 0.3618, 0.25, 0.8516], ["O", "4c", 0.0155, 0.25, 0.5233], ["O", "4c", 0.2073, 0.25, 0.9715], ["O", "4c", 0.3838, 0.25, 0.3472], ["O", "8d", 0.1297, 0.5622, 0.2349]], "relaxed_in": "r²SCAN", "starting_structure": "a calculated one from the Materials Project"}, "values": {"has_imaginary_modes": false, "highest_frequency_cm-1": 3775, "optical_frequencies_at_gamma_cm-1": [57, 63, 67, 68, 82, 93, 95, 96, 97, 100, 100, 101, 108, 110, 118, 119, 123, 124, 126, 127, 128, 130, 140, 140, 143, 149, 150, 152, 153, 155, 157, 157, 158, 159, 160, 164, 167, 168, 168, 175, 175, 178, 186, 193, 196, 196, 200, 210, 211, 215, 217, 217, 221, 222, 226, 227, 233, 240, 244, 251, 251, 252, 253, 254, 255, 258, 263, 265, 267, 270, 272, 273, 275, 276, 278, 294, 296, 297, 299, 300, 314, 331, 342, 342, 351, 353, 358, 362, 363, 394, 394, 396, 398, 402, 411, 418, 419, 419, 423, 441, 443, 640, 640, 643, 643, 651, 651, 654, 657, 781, 785, 790, 797, 809, 811, 814, 821, 832, 834, 841, 841, 844, 852, 853, 864, 3774, 3774, 3774, 3775], "frequencies_at_zone_boundary_cm-1": {"q = (1/2, 0, 0)": [44, 44, 56, 56, 68, 68, 82, 82, 86, 86, 96, 96, 100, 100, 111, 111, 118, 118, 120, 120, 123, 123, 127, 127, 133, 133, 140, 140, 147, 147, 150, 150, 152, 152, 158, 158, 159, 159, 163, 163, 176, 176, 176, 176, 182, 182, 190, 190, 199, 199, 212, 212, 216, 216, 224, 224, 226, 226, 228, 228, 242, 242, 248, 248, 250, 250, 257, 257, 262, 262, 268, 268, 272, 272, 277, 277, 280, 280, 289, 289, 296, 296, 324, 324, 337, 337, 349, 349, 353, 353, 362, 362, 393, 393, 400, 400, 414, 414, 422, 422, 427, 427, 446, 446, 640, 640, 644, 644, 654, 654, 668, 668, 783, 783, 799, 799, 811, 811, 825, 825, 835, 835, 841, 841, 848, 848, 863, 863, 3774, 3774, 3775, 3775], "q = (0, 0, 1/2)": [49, 49, 60, 60, 67, 67, 76, 76, 80, 80, 86, 86, 97, 97, 105, 105, 112, 112, 121, 121, 125, 125, 130, 130, 139, 139, 142, 142, 149, 149, 152, 152, 156, 156, 158, 158, 167, 167, 168, 168, 170, 170, 175, 175, 188, 188, 192, 192, 199, 199, 209, 209, 213, 213, 215, 215, 222, 222, 228, 228, 247, 247, 252, 252, 257, 257, 259, 259, 261, 261, 267, 267, 269, 269, 280, 280, 280, 280, 297, 297, 303, 303, 311, 311, 342, 342, 344, 344, 352, 352, 363, 363, 393, 393, 394, 394, 413, 413, 424, 424, 425, 425, 446, 446, 640, 640, 644, 644, 648, 648, 660, 660, 782, 782, 796, 796, 813, 813, 817, 817, 840, 840, 842, 842, 847, 847, 870, 870, 3774, 3774, 3775, 3775], "q = (1/2, 0, 1/2)": [55, 55, 61, 61, 73, 73, 74, 74, 79, 79, 88, 88, 103, 103, 105, 105, 107, 107, 121, 121, 123, 123, 128, 128, 139, 139, 147, 147, 152, 152, 153, 153, 157, 157, 158, 158, 159, 159, 171, 171, 175, 175, 179, 179, 181, 181, 189, 189, 191, 191, 204, 204, 216, 216, 224, 224, 224, 224, 228, 228, 245, 245, 251, 251, 255, 255, 255, 255, 263, 263, 268, 268, 269, 269, 271, 271, 275, 275, 298, 298, 308, 308, 310, 310, 347, 347, 349, 349, 351, 351, 355, 355, 391, 391, 394, 394, 416, 416, 425, 425, 431, 431, 441, 441, 640, 640, 644, 644, 653, 653, 667, 667, 784, 784, 790, 790, 816, 816, 816, 816, 842, 842, 844, 844, 846, 846, 866, 866, 3775, 3775, 3775, 3775], "q = (0, 1/2, 0)": [59, 59, 70, 70, 70, 70, 75, 75, 83, 83, 86, 86, 92, 92, 114, 114, 119, 119, 120, 120, 126, 126, 138, 138, 144, 144, 147, 147, 152, 152, 155, 155, 158, 158, 160, 160, 166, 166, 170, 170, 174, 174, 179, 179, 185, 185, 189, 189, 196, 196, 201, 201, 210, 210, 225, 225, 228, 228, 228, 228, 235, 235, 237, 237, 248, 248, 252, 252, 260, 260, 261, 261, 269, 269, 279, 279, 290, 290, 294, 294, 301, 301, 309, 309, 341, 341, 345, 345, 352, 352, 376, 376, 395, 395, 395, 395, 417, 417, 421, 421, 430, 430, 439, 439, 642, 642, 644, 644, 654, 654, 655, 655, 785, 785, 787, 787, 810, 810, 814, 814, 834, 834, 839, 839, 859, 859, 881, 881, 3774, 3774, 3774, 3774], "q = (0, 1/2, 1/2)": [60, 60, 63, 63, 74, 74, 81, 81, 88, 88, 90, 90, 99, 99, 113, 113, 118, 118, 123, 123, 129, 129, 136, 136, 144, 144, 144, 144, 146, 146, 153, 153, 158, 158, 159, 159, 164, 164, 168, 168, 175, 175, 178, 178, 185, 185, 189, 189, 192, 192, 201, 201, 209, 209, 217, 217, 228, 228, 233, 233, 236, 236, 240, 240, 242, 242, 256, 256, 258, 258, 264, 264, 268, 268, 287, 287, 290, 290, 291, 291, 297, 297, 317, 317, 344, 344, 345, 345, 351, 351, 361, 361, 393, 393, 396, 396, 418, 418, 427, 427, 430, 430, 439, 439, 644, 644, 645, 645, 648, 648, 659, 659, 784, 784, 789, 789, 808, 808, 816, 816, 835, 835, 836, 836, 856, 856, 882, 882, 3774, 3774, 3774, 3774], "q = (1/2, 1/2, 1/2)": [62, 62, 62, 62, 76, 76, 76, 76, 95, 95, 95, 95, 104, 104, 104, 104, 116, 116, 116, 116, 129, 129, 129, 129, 142, 142, 142, 142, 158, 158, 158, 158, 161, 161, 161, 161, 169, 169, 169, 169, 181, 181, 181, 181, 186, 186, 186, 186, 198, 198, 198, 198, 208, 208, 208, 208, 218, 218, 218, 218, 245, 245, 245, 245, 247, 247, 247, 247, 264, 264, 264, 264, 271, 271, 271, 271, 292, 292, 292, 292, 306, 306, 306, 306, 346, 346, 346, 346, 355, 355, 355, 355, 396, 396, 396, 396, 423, 423, 423, 423, 435, 435, 435, 435, 644, 644, 644, 644, 659, 659, 659, 659, 786, 786, 786, 786, 813, 813, 813, 813, 835, 835, 835, 835, 869, 869, 869, 869, 3774, 3774, 3774, 3774], "q = (1/2, 1/2, 0)": [67, 67, 67, 67, 81, 81, 81, 81, 84, 84, 84, 84, 97, 97, 97, 97, 118, 118, 118, 118, 128, 128, 128, 128, 147, 147, 147, 147, 153, 153, 153, 153, 163, 163, 163, 163, 172, 172, 172, 172, 182, 182, 182, 182, 191, 191, 191, 191, 199, 199, 199, 199, 208, 208, 208, 208, 217, 217, 217, 217, 241, 241, 241, 241, 246, 246, 246, 246, 261, 261, 261, 261, 279, 279, 279, 279, 288, 288, 288, 288, 306, 306, 306, 306, 344, 344, 344, 344, 360, 360, 360, 360, 396, 396, 396, 396, 420, 420, 420, 420, 436, 436, 436, 436, 643, 643, 643, 643, 660, 660, 660, 660, 785, 785, 785, 785, 813, 813, 813, 813, 838, 838, 838, 838, 868, 868, 868, 868, 3774, 3774, 3774, 3774]}, "dispersion_cm-1": {"(ζ, 0, 0)": {"ζ = 0": [0, 0, 0, 57, 63, 67, 76, 82, 93, 95, 97, 100, 100, 101, 103, 108, 110, "…", 864, 3774, 3774, 3774, 3775], "ζ = 1/4*": [25, 30, 46, 56, 60, 65, 81, 82, 87, 92, 98, 101, 101, 102, 107, "…", 863, 3774, 3774, 3775, 3775], "ζ = 1/2": [44, 44, 56, 56, 68, 68, 82, 82, 86, 86, 96, 96, 100, 100, 111, 111, 118, 118, 120, 120, 123, 123, 127, 127, 133, 133, 140, 140, 147, 147, "…", 841, 841, 848, 848, 863, 863, 3774, 3774, 3775, 3775]}, "(0, ζ, 0)": {"ζ = 0": [0, 0, 0, 60, 63, 67, 68, 82, 93, 95, 95, 97, 100, 101, 101, 108, 110, "…", 890, 3774, 3774, 3774, 3775], "ζ = 1/4*": [36, 37, 60, 64, 67, 67, 71, 82, 88, 89, 90, 90, 94, 99, 105, "…", 888, 3774, 3774, 3774, 3774], "ζ = 1/2": [59, 59, 70, 70, 70, 70, 75, 75, 83, 83, 86, 86, 92, 92, 114, 114, 119, 119, 120, 120, 126, 126, 138, 138, 144, 144, 147, 147, 152, 152, "…", 834, 834, 839, 839, 859, 859, 881, 881, 3774, 3774, 3774, 3774]}, "(0, 0, ζ)": {"ζ = 0": [0, 0, 0, 57, 63, 67, 68, 83, 93, 95, 95, 99, 100, 100, 101, 108, 110, "…", 872, 3774, 3774, 3774, 3775], "ζ = 1/4*": [27, 33, 51, 61, 64, 66, 72, 74, 82, 86, 89, 94, 96, 99, 107, "…", 871, 3774, 3774, 3774, 3775], "ζ = 1/2": [49, 49, 60, 60, 67, 67, 76, 76, 80, 80, 86, 86, 97, 97, 105, 105, 112, 112, 121, 121, 125, 125, 130, 130, 139, 139, 142, 142, 149, 149, "…", 842, 842, 847, 847, 870, 870, 3774, 3774, 3775, 3775]}}, "density_of_states": {"bin_width_cm-1": 200, "percent_of_modes": [38, 35, 6, 9, 9, 0, 0, 0, 0, 0, 0, 0, 0, 0, 0, 0, 0, 0, 3]}, "mean_frequency_cm-1": 429, "mean_frequency_by_element_cm-1": {"Na": 192, "H": 1608, "As": 326, "O": 403}, "debye_temperature_of_the_mean_frequency_K": 823, "widest_gap_cm-1": 2884, "branch_groups": [{"branches": 92, "range_cm-1": [0, 377], "kinetic_energy_percent": {"Na": 51, "O": 40}}, {"branches": 4, "range_cm-1": [391, 402], "kinetic_energy_percent": {"O": 72, "As": 23}}, {"branches": 8, "range_cm-1": [410, 450], "kinetic_energy_percent": {"O": 79, "As": 15}}, {"branches": 8, "range_cm-1": [640, 678], "kinetic_energy_percent": {"H": 92}}, {"branches": 16, "range_cm-1": [781, 890], "kinetic_energy_percent": {"O": 83, "As": 15}}, {"branches": 4, "range_cm-1": [3774, 3775], "kinetic_energy_percent": {"H": 94}}], "zero_point_energy_meV_per_atom": 79.8, "vibrational_free_energy_meV_per_atom": {"50 K": 80, "100 K": 77, "200 K": 66, "298 K": 47, "600 K": -49, "1000 K": -230}, "vibrational_entropy_J_per_K_mol_atoms": {"50 K": 1.7, "100 K": 6.3, "200 K": 15.4, "298 K": 22.5, "600 K": 37.2, "1000 K": 49.1}, "isochoric_heat_capacity_J_per_K_mol_atoms": {"50 K": 3.8, "100 K": 9.8, "200 K": 16.2, "298 K": 19.2, "600 K": 22.5, "1000 K": 23.6}, "isochoric_specific_heat_at_298_K_J_per_g_K": 0.854, "mean_on_site_force_constant_N_per_m": {"Na": 58, "H": 282, "As": 816, "O": 258}, "rms_displacement_along_one_axis_at_298_K_Å": {"Na": 0.132, "H": 0.19, "As": 0.086, "O": 0.12}, "rms_displacement_along_one_axis_at_0_K_Å": {"Na": 0.069, "H": 0.151, "As": 0.039, "O": 0.067}, "rms_displacement_by_axis_at_298_K_Å": {"Na": {"a": 0.135, "b": 0.13, "c": 0.13}, "H": {"a": 0.197, "b": 0.216, "c": 0.151}, "As": {"a": 0.095, "b": 0.08, "c": 0.083}, "O": {"a": 0.122, "b": 0.116, "c": 0.12}}}, "ground_state": {"method": "r²SCAN", "program": "dft", "energy_above_hull_meV_per_atom": 0, "magnetic_order": "none"}, "notes_on_the_results": {"notes": ["The optical frequencies at Γ are without the shift of the longitudinal modes, which takes none above the highest.", "The zone's boundary is listed only where a wave doubles the cell. The softest mode there has 35% of its kinetic energy on Na, 32% on O and 32% on As, and moves the atoms mostly along c."]}, "run_times": {"this_property": ["r²SCAN single point (44 atoms, 16 k-points): 39 s on 4 vCPUs (Intel Xeon).", "r²SCAN single point, 171 runs: from 7 s (44 atoms, 16 k-points) to 70 s (88 atoms, 2×2×2 k-mesh) on 16 vCPUs, summing to 55 min.", "r²SCAN DFPT permittivity and Born charges with their ground state (44 atoms, 3×3×3 k-mesh, further k-points of its own for the field's response): 41 s on 16 vCPUs (Intel Xeon).", "phonopy, phonon spectrum and thermal properties from given force constants (44 atoms): 11 s on 4 vCPUs (AMD EPYC).", "phonopy, phonon density of states from given force constants (44 atoms): 4 s on 4 vCPUs (AMD EPYC).", "phonopy, phonon dispersion from given force constants (44 atoms): 3 s on 4 vCPUs (AMD EPYC).", "Together these used 15 vCPU-hours."]}}